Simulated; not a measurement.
{"formula": "Y4O4S3", "space_group": "Amm2", "property": "Seebeck coefficient against doping and temperature", "of": {"carriers": "holes"}, "method": {"name": "Boltzmann equation at a constant relaxation time, on HSE06's bands with spin–orbit coupling, as our own script fitted them to its levels and r²SCAN's", "program": "The DFT code and BoltzTraP2 26.3.1", "known_error": "In our only tests with gaps over 1 eV in r²SCAN, on three oxides and TiCoSb, whose gaps reach 2.2 eV, it fell short of all 14 measured coefficients, typically by a third. Our checks add no k-points between the lines that a note describes, so a value can occasionally be off by several times what they show, above all where many bands cross near an edge, as in a supercell."}, "notes": ["Each mass is that of one parabolic band with as many holes and the same conductivity or Seebeck coefficient.", "While one sign of carrier conducts, the coefficient depends on how the relaxation time changes with energy, and not on its length. The second set of values has scattering in proportion to the density of states, which in doped crystals missed measurements by more, nearly always falling short, and sometimes had the wrong sign.", "Doping only moves the Fermi level in the static crystal's bands, which is crude at 10²¹ per cm³. Phonon drag and polarons are left out, and whether the crystal can be so doped or so heated isn't calculated.", "The remaining notes are on the crystal's structure and ground state.", "The gap in r²SCAN is typically 20 to 30% too narrow, by our tests."], "caution": "Some of these results are doubtful; see the notes after them.", "structure": {"cell": {"a": 8.155, "b": 3.775, "c": 12.082}, "sites": [["Y", "2a", 0, 0, 0], ["Y", "2b", 0.5, 0, 0.0175], ["Y", "4c", 0.2358, 0, 0.6865], ["O", "2a", 0, 0, 0.5925], ["O", "2b", 0.5, 0, 0.6198], ["O", "4c", 0.2449, 0, 0.0854], ["S", "2a", 0, 0, 0.3172], ["S", "4c", 0.3683, 0, 0.3521]], "relaxed_in": "r²SCAN", "starting_structure": "a calculated one, made by putting other elements into a structure from the Materials Project or the Crystallography Open Database and relaxing it with the learned potential PET-OMat"}, "values": {"net_doping_per_cm3": [1e+18, 1e+19, 1e+20, 1e+21], "seebeck_coefficient_microvolt_per_K": {"300 K": [514, 318, 142, 30], "600 K": [612, 414, 224, 72], "900 K": [669, 471, 277, 114]}, "seebeck_coefficient_with_scattering_by_density_of_states_microvolt_per_K": {"300 K": [462, 267, 96, 16], "600 K": [553, 356, 170, 31], "900 K": [607, 410, 217, 55]}, "seebeck_coefficient_by_axis_microvolt_per_K": {"a": {"300 K": [515, 319, 143, 20], "600 K": [613, 416, 226, 100], "900 K": [689, 491, 300, 169]}, "b": {"300 K": [516, 320, 144, 33], "600 K": [615, 418, 228, 66], "900 K": [667, 468, 274, 96]}, "c": {"300 K": [500, 303, 121, 16], "600 K": [573, 376, 182, 34], "900 K": [618, 420, 224, 61]}}, "conductivity_over_relaxation_time_1e18_per_ohm_m_s": {"300 K": [0.033, 0.33, 3.2, 27], "600 K": [0.031, 0.31, 3.0, 25], "900 K": [0.028, 0.28, 2.8, 24]}, "conductivity_over_relaxation_time_by_axis_1e18_per_ohm_m_s": {"a": {"300 K": [0.022, 0.22, 2.1, 16], "600 K": [0.02, 0.2, 2.0, 17], "900 K": [0.02, 0.2, 1.9, 19]}, "b": {"300 K": [0.068, 0.68, 6.7, 62], "600 K": [0.065, 0.65, 6.4, 56], "900 K": [0.061, 0.61, 6.0, 50]}, "c": {"300 K": [0.0084, 0.084, 0.75, 2.7], "600 K": [0.0064, 0.063, 0.57, 2.6], "900 K": [0.0048, 0.047, 0.44, 2.3]}}, "fermi_level_below_the_valence_band_top_eV": {"300 K": [-0.09, -0.03, 0.06, 0.26], "600 K": [-0.24, -0.12, 0.02, 0.25], "900 K": [-0.41, -0.23, -0.04, 0.23]}, "conductivity_mass_in_electron_masses": {"300 K": [0.86, 0.86, 0.89, 1.0], "600 K": [0.92, 0.92, 0.94, 1.1], "900 K": [0.99, 0.99, 1.0, 1.2]}, "seebeck_mass_in_electron_masses": {"300 K": [1.2, 1.2, 1.2, 1.0], "600 K": [1.3, 1.3, 1.3, 1.2], "900 K": [1.3, 1.3, 1.3, 1.4]}, "highest_power_factor_over_relaxation_time_1e10_W_per_m_K2_s": {"300 K": 6.6, "600 K": 18, "900 K": 31}, "doping_at_that_power_factor_per_cm3": {"300 K": 3e+20, "600 K": 3e+20, "900 K": 6e+20}, "seebeck_coefficient_at_that_power_factor_microvolt_per_K": {"300 K": 85, "600 K": 144, "900 K": 143}, "with_a_coefficient_of_at_least_100_microvolt_per_K": {"highest_power_factor_over_relaxation_time_1e10_W_per_m_K2_s": {"300 K": 6.6}, "doping_at_that_power_factor_per_cm3": {"300 K": 2e+20}, "seebeck_coefficient_at_that_power_factor_microvolt_per_K": {"300 K": 103}}, "gap_of_these_bands_eV": 3.1}, "ground_state": {"method": "r²SCAN", "program": "dft", "energy_above_hull_meV_per_atom": 27, "magnetic_order": "none"}, "notes_on_the_results": {"notes": ["The bands are r²SCAN's, corrected by a fit to HSE06's own levels at 52 k-points. Near the edges the fit misses a point that is left out of it by about 5 meV, on average.", "The bands have a gap of 3.10 eV, against a gap of 2.42 eV in r²SCAN with spin–orbit coupling.", "Within 0.3 eV of their top, the valence bands have maxima at the zone-boundary point k = (0.5, 0, 0) (one valley). Here k is in the reciprocal axes of the conventional cell. Valleys with a barrier of under 15 meV between them count as one. Where two bands cross, the interpolation can make the crossing look like a valley.", "The sums count the calculated bands' states within 1.2 eV of the band edges, with BoltzTraP2's limit on the Fermi function's argument (fd._FD_XMAX) set to 60. For the second set, our script finds the mean squared velocity at each energy in bins of 0.005 meV, on up to eight randomly shifted k-meshes.", "BoltzTraP2 interpolated the bands from 1,702 k-points that symmetry leaves distinct, and misses further points near the edges by about 1 meV. The crystal's lattice planes lie up to 8.2 Å apart, so each k-point near a band edge was put on a line of 16 across the zone, at right angles to those planes. As a check, the sums were repeated with lines of half as many, and with a Fourier series that is smoother from one line to the next, each time with other random shifts. That changes the given tables of Seebeck coefficients and conductivities by 1% or less, with a coefficient's size taken as at least 86 μV/K and at most 500.", "The values without an axis are for grains of all orientations side by side. It can conduct under 5% as well along c as it does at best, so the coefficient there is of little use.", "The highest power factor is sought among the dopings of 10¹⁷ to 10²¹ per cm³ that give the coefficient the carriers' own sign, and leave the Fermi level within 0.5 eV of the gap. At 300 K its coefficient is under 100 μV/K in size, so the carriers' own conduction of heat would leave a poor thermoelectric."]}, "run_times": {"this_property": ["r²SCAN+SOC single point with band energies, 8 runs (11 atoms, 48 k-points): from 9 s (bands at 9 k-points) to 71 s (bands at 146 k-points) on 16 vCPUs (Intel Xeon), summing to 3.9 min.", "r²SCAN+SOC single point with band energies (11 atoms, 48 k-points, bands at 4 k-points): 19 s on 4 vCPUs (Intel Xeon).", "Gaussian-process model of a hybrid's correction to the bands, 3 runs: 3 to 4 s each on 4 vCPUs (Intel Xeon), summing to 10 s.", "HSE06+SOC single point with band energies, 2 runs (11 atoms, 24 k-points, light settings): 97 s (bands at 18 k-points) and 1.9 min (bands at 23 k-points) on 16 vCPUs (Intel Xeon).", "r²SCAN+SOC single point with band energies, 8 runs (11 atoms, 48 k-points): from 37 s (bands at 160 k-points) to 3.5 min (bands at 159 k-points) on 16 vCPUs (Intel Xeon), summing to 12 min.", "BoltzTraP2, band interpolation and Boltzmann transport, 3 runs (11 atoms, 14 bands): from 60 s to 1.8 min (both of those: 1,702 irreducible k-points) on 4 vCPUs (Intel Xeon), summing to 4.5 min.", "BoltzTraP2, band interpolation and search for valleys (11 atoms, 14 bands, 430 irreducible k-points): 18 s on 4 vCPUs (Intel Xeon).", "Together these used 5.6 vCPU-hours."]}}